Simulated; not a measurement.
{"formula": "C14H19NO", "space_group": "P2_1", "property": "effective masses", "method": {"name": "r²SCAN+rVV10 without spin–orbit coupling or phonons, as the bare bands' conductivity masses, averaged over each edge's carriers at 300 K", "program": "The DFT code and BoltzTraP2 26.3.1"}, "notes": ["A carrier's mass is the harmonic mean over directions.", "The distance to the next band is the least at one k-point, among the states within 0.1 eV of the edge.", "A density-of-states mass gives the effective density of states at 300 K, and can lie under the conductivity mass where a band isn't parabolic.", "Values are capped at 50 mₑ. A heavier mass is only rough, and the interpolation's noise can make it far too light.", "Coordinates of k are in the reciprocal axes of the conventional cell.", "The remaining notes are on the crystal's structure and ground state.", "In a crystal of molecules, the gap in r²SCAN+rVV10 was typically 35 to 45% narrower than by G₀W₀ in our tests."], "caution": "Some of these results are doubtful; see the notes after them.", "structure": {"cell": {"a": 4.914, "b": 11.476, "c": 10.573, "beta": 102.87}, "sites": [["C", "2a", -0.0061, -0.002, 0.1972], ["C", "2a", 0.0257, 0.6139, 0.2515], ["C", "2a", 0.0552, 0.5856, 0.7176], ["C", "2a", 0.119, 0.5902, 0.0239], ["C", "2a", 0.1122, 0.0833, 0.4072], ["C", "2a", 0.1778, 0.4889, 0.9389], ["C", "2a", 0.2118, 0.7542, 0.8709], ["C", "2a", 0.1972, 0.5598, 0.1666], ["C", "2a", 0.2768, 0.6776, 0.7611], ["C", "2a", 0.282, 0.7016, 0.0066], ["C", "2a", 0.3196, 0.7557, 0.6507], ["C", "2a", 0.3202, 0, 0.4425], ["C", "2a", 0.3611, 0.9198, 0.35], ["C", "2a", 0.409, 0.3316, 0.6218], ["H", "2a", 0.0094, 0.2794, 0.1554], ["H", "2a", -0.0095, 0.7064, 0.2287], ["H", "2a", 0.1048, 0.1106, 1.0012], ["H", "2a", 0.0825, 0.1474, 0.4779], ["H", "2a", 0.1395, 0.8128, 0.6171], ["H", "2a", 0.1263, 0.6023, 0.3534], ["H", "2a", 0.1265, 0.4063, 0.9793], ["H", "2a", 0.1788, 0.0711, 0.768], ["H", "2a", 0.2494, 0.7678, 0.0763], ["H", "2a", 0.3323, 0.8349, 0.874], ["H", "2a", 0.2568, 0.3494, 0.6805], ["H", "2a", 0.3014, 0.334, 0.5199], ["H", "2a", 0.3542, 0.7053, 0.5682], ["H", "2a", 0.4011, 0.4867, 0.9395], ["H", "2a", 0.4752, 0.6322, 0.8001], ["H", "2a", 0.4478, 0.9974, 0.5405], ["H", "2a", 0.4996, 0.8121, 0.6843], ["H", "2a", 0.505, 0.6798, 0.0321], ["H", "2a", 0.4893, 0.2437, 0.6461], ["O", "2a", 0.3947, 0.4962, 0.21], ["N", "2a", 0.1974, 0.9189, 0.2302]], "relaxed_in": "r²SCAN+rVV10", "starting_structure": "a measured one from the Crystallography Open Database"}, "values": {"electron_mass_mₑ": 6.9, "electron_masses_by_direction_mₑ": {"along a": 2.5, "along b": "over 50", "normal to the ab plane": "over 50"}, "electron_density_of_states_mass_mₑ": 8.6, "effective_density_of_conduction_states_at_300_K_per_cm3": 6.3e+20, "conduction_bottom_at": "zone-boundary point k = (0.5, 0, −0.5)", "distance_to_the_next_conduction_band_eV": 0.0, "hole_mass_mₑ": 11, "hole_masses_by_direction_mₑ": {"at 5° from a": 7.7, "at 5° from the normal to the ab plane": 13, "along b": 17}, "hole_density_of_states_mass_mₑ": 7.7, "effective_density_of_valence_states_at_300_K_per_cm3": 5.4e+20, "valence_top_at": "zone-boundary point k = (0.5, 0, 0)", "distance_to_the_next_valence_band_eV": 0.0}, "ground_state": {"method": "r²SCAN+rVV10", "program": "dft", "energy_above_hull_meV_per_atom": 115, "magnetic_order": "none"}, "notes_on_the_results": {"notes": ["Electrons, whose edge lies at the zone-boundary point k = (0.5, 0, −0.5): 2.49 mₑ along a, 51 along b and 90 normal to the ab plane, with a harmonic mean of 6.94. Their density-of-states mass, with all bands and valleys, is 8.57 mₑ. At the edge's own wavevector, the next band lies 0.02 eV higher. Among the states within 0.1 eV of the edge, that vertical distance falls to zero.", "HSE06 puts the conduction bottom at Γ, so the electrons' masses may differ from these.", "The remaining notes are on the crystal's structure and ground state.", "Its volume ends 5% smaller than in the measured structure from which it began. The calculation leaves out thermal and zero-point expansion."], "on_the_method": {"known_error": "We have no test on crystals of molecules or on bands as narrow as its electrons' and holes', whose masses depend strongly on the functional, and whose real carriers often hop as small polarons."}}, "run_times": {"this_property": ["r²SCAN+rVV10 single point with band energies, 4 runs (70 atoms, 20 k-points): from 13 s (bands at 36 k-points) to 64 s (bands at 216 k-points) on 16 vCPUs, summing to 3.2 min.", "BoltzTraP2, band interpolation and Boltzmann transport (70 atoms, 10 bands, 224 irreducible k-points): 4 s on 4 vCPUs (Intel Xeon).", "Together these used 52 vCPU-minutes."]}}